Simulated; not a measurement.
{"formula": "U4Re7Si6", "space_group": "Im-3m", "property": "magnetic ground state among collinear orders", "method": {"name": "r²SCAN", "program": "dft", "known_error": "On compounds of Ce, Yb and the actinides in our tests, it told rightly whether a magnet has a net moment or is an antiferromagnet in 29 of 41, and gave moments to 30 of 43 that have no magnetic order."}, "notes": ["The moments are spins alone, and a site's is that within a sphere whose radius is about 0.4 of its atom's shortest bond.", "A label such as Re1 counts that element's sites, in the structure's order.", "The values with spin–orbit coupling rest on a further run, with no atom moved and the spins started along c. All the others leave it out.", "The polarisation is averaged over about 0.1 eV.", "A partly filled 5f shell has several states in r²SCAN, and a calculation can end in one that is up to 0.1 eV per atom above the lowest, with another gap and another ranking of the magnetic orders. In our tests, r²SCAN's volumes for metals with moments on uranium ran from 4% too small to 7% too large.", "The moments on uranium are the spins alone, without the orbital moment, which opposes the spin and is usually as large or larger. The real moments on uranium, and their order, may be quite different, and in many such metals they vanish.", "The fillings of the 5f orbitals in these states weren't compared, so some of the difference between them may not be a coupling of the spins.", "DFT can miss strong correlation in the 5f bands of uranium, so the real states at the Fermi level may be quite different.", "r²SCAN can give a metal moments that are too large, or that the real one lacks, and can choose the wrong order."], "caution": "Some of these results are doubtful; see the notes after them.", "structure": {"cell": {"a": 8.224}, "sites": [["U", "8c", 0.25, 0.25, 0.25], ["Re", "2a", 0, 0, 0], ["Re", "12d", 0.25, 0, 0.5], ["Si", "12e", 0.3115, 0, 0]], "relaxed_in": "r²SCAN", "starting_structure": "a measured one from the Crystallography Open Database"}, "values": {"magnetic_order": "ferromagnetic", "kind_of_order_is_decided_in_this_method": true, "net_moment_μB_per_formula_unit": 2.36, "magnetisation_T": 0.099, "site_moments_μB": {"U": 0.75, "Re1": -0.11, "Re2": -0.16}, "spin_polarisation_at_fermi_level_percent": 40, "with_spin_orbit": {"sizes_of_spin_moments_μB": {"U": 0.51}, "net_spin_moment_μB_per_formula_unit": 1.84}, "without_it_on_the_same_k_points": {"sizes_of_spin_moments_μB": {"U": 0.75}, "net_spin_moment_μB_per_formula_unit": 2.43}, "list_of_orders": [{"order": "parallel spins", "energy_meV_per_magnetic_atom": 0}, {"order": "spins opposed in 1/3 of the U–U pairs at 4.11 Å and half at 5.81 Å", "energy_meV_per_magnetic_atom": 25}, {"order": "spins opposed in 2/3 of the U–U pairs at 4.11 Å and 2/3 at 5.81 Å (0.6 μB on U)", "energy_meV_per_magnetic_atom": 31}, {"order": "spins opposed in 1/3 of the U–U pairs at 4.11 Å and 2/3 at 5.81 Å (0.5 μB on U)", "energy_meV_per_magnetic_atom": 31}]}, "ground_state": {"method": "r²SCAN", "program": "dft", "energy_above_hull_meV_per_atom": 0}, "notes_on_the_results": {"notes": ["By their coarse meshes of k-points, the list's energies can be several meV off.", "This is the lowest state found from six collinear starts. The list's distances and energies, per U, are from rougher runs with fewer k-points, on the structure relaxed from parallel spins. An order that turns over less often, as with two layers up and two down, lies closer to parallel spins, at +25 meV per U in the rougher runs, but isn't counted as the best other state. The list leaves out the state without moments, which lies at +36.", "Spin–orbit coupling takes the ground state's density of states at the Fermi level from 0.51 to 0.61 per eV per atom."]}}